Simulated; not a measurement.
{"formula": "Ca2LaVN4", "space_group": "Pmn2_1", "property": "elastic stiffness", "method": {"name": "r²SCAN, from the stresses under strains of about 1% with the atoms relaxed, at 0 K", "program": "dft", "known_error": "In our tests of r²SCAN on semiconductors and insulators without moments, the bulk modulus was typically 6% from the measured one (167 crystals), and the shear modulus 4%, mostly too high (57)."}, "notes": ["The constants are the independent ones, in Voigt's notation, with x along a and y in the plane of a and b.", "The remaining notes are on the crystal's structure and ground state.", "The gap in r²SCAN is typically 20 to 30% too narrow, by our tests."], "caution": "Some of these results are doubtful; see the notes after them.", "values": {"bulk_modulus_GPa": null, "shear_modulus_GPa": null, "young_modulus_GPa": null, "poisson_ratio": null, "elastically_stable": null, "elastic_constants_GPa": {"C11": 136, "C12": 98.7, "C13": 85.7, "C22": 151, "C23": 87.0, "C33": 109, "C44": 54.5, "C55": 52.3, "C66": 0.5}, "density_g_per_cm3": 4.08}, "structure": {"cell": {"a": 7.384, "b": 6.689, "c": 5.369}, "sites": [["Ca", "4b", 0.2435, 0.1618, 0], ["La", "2a", 0, 0.3708, 0.498], ["V", "2a", 0, 0.6851, 0.0347], ["N", "2a", 0, 0.4117, 0.979], ["N", "2a", 0, 0.6952, 0.3654], ["N", "4b", 0.2119, 0.8107, 0.9446]], "relaxed_in": "r²SCAN", "starting_structure": "a calculated one from the Alexandria database"}, "ground_state": {"method": "r²SCAN", "program": "dft", "energy_above_hull_meV_per_atom": 54, "magnetic_order": "none"}, "notes_on_the_results": {"notes": ["Hill's mean would give a bulk modulus of 102 GPa and a shear modulus of 16.0 GPa. Those may be far off, and don't count as results, since the strain ε₆ costs too little to tell whether the crystal is mechanically stable."]}, "run_times": {"this_property": ["r²SCAN relaxation in a fixed cell for the elastic constants, 7 runs (16 atoms, 72 k-points): from 12 s (3 steps) to 25 s (6 steps) on 16 vCPUs (AMD EPYC), summing to 2.3 min."]}}